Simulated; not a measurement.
{"formula": "Ag2CdSiTe4", "space_group": "I-42m", "property": "point defect", "of": {"defect": "Co on Cd's site"}, "method": {"name": "HSE06 supercell at one k-point, with the atoms held where r²SCAN+rVV10 left them after a search in PBEsol, and corrected for its size", "program": "VASP 6.6.1, with our DFT code for the band gap and the permittivities, and pydefect 0.10.1 for the correction", "known_error": "Twelve levels of V to Ni in five semiconductors, none an oxide or halide, lay 0.2 eV too near the valence band on average and up to 0.75."}, "notes": ["Charges from +3 to −3 were calculated, in a supercell of 48 atoms whose images lie 11.7 Å apart. There, at one mean-value k-point, away from Γ, VASP relaxed 35 defect structures with PBEsol, and then, with r²SCAN+rVV10, the best at each charge that the defect held. A relaxation stops, often at its first step in the second functional, once it is predicted to gain under 4 meV more in the first or 8 meV in the second, and that gain is counted. One that runs out of steps may have up to 50 meV left. The size correction (after Kumagai and Oba) uses a static permittivity of 11.0 to 12.1 by axis.", "Where Co has a partly filled d or f shell, its levels are less sure, since its structures and spins are r²SCAN's, and a hybrid too can misplace such a shell.", "The remaining notes are on the crystal's structure and ground state.", "r²SCAN+rVV10 puts Cu's and Ag's filled d levels too high, so such a compound's gap is typically 0.6 to 1.1 eV too narrow, and can close.", "With spin–orbit coupling a gap in r²SCAN+rVV10 is usually too narrow, so it needn't be nearer the real one than the gap without."], "caution": "Some of these results are doubtful; see the notes after them.", "values": {"host_band_gap_eV": 1.11, "stable_charges": [0, -1], "transition_levels": [{"charges": "0/-1", "above_valence_band_eV": 1.03, "below_conduction_band_eV": 0.08}]}, "structure": {"cell": {"a": 6.269, "c": 12.613}, "sites": [["Ag", "4d", 0, 0.5, 0.25], ["Cd", "2a", 0, 0, 0], ["Si", "2b", 0, 0, 0.5], ["Te", "8i", 0.2276, 0.2276, 0.3785]], "relaxed_in": "r²SCAN+rVV10", "starting_structure": "a calculated one, made by putting other elements into a structure from the Materials Project or the Crystallography Open Database and relaxing it with the learned potential PET-OMat"}, "ground_state": {"method": "r²SCAN+rVV10", "program": "our DFT code", "energy_above_hull_meV_per_atom": 13, "magnetic_order": "none"}, "notes_on_the_results": {"notes": ["VASP then ran HSE06 on three of the defect's structures and on the perfect cell, with the atoms held. Those are the states that were stable in r²SCAN or might become so, and the hybrid hasn't tested any other charge. The valence-band top is the perfect cell's highest level, moved by r²SCAN's step from its k-point to the true top, and the gap of 1.1 eV is HSE06's by our DFT code. These values leave out spin–orbit coupling, which narrows the ground state's gap by 0.19 eV.", "As the Fermi level rises through the gap, the defect's charge goes from 0 to −1. (0/−1) lies 1.03 eV above the valence-band top and 0.08 eV below the conduction-band bottom. No positive state was found to be stable in the gap (though the crossing (+1/0) lies only 0.27 eV inside the valence band).", "Counting from the valence-band top, the study from r²SCAN+rVV10's energies, in the same gap, has (+1/0) at 0.00 eV; (0/−1) at 0.88 eV.", "At a charge of 0, with three unpaired electrons and 92% of the atoms' spin on one Co, it has 4 Te at 2.63 Å, where Cd had 4 Te at 2.86 Å. At a charge of −1, with two unpaired electrons and 97% of the atoms' spin on one Co, it has 4 Te at 2.59 to 2.65 Å, where Cd had 4 Te at 2.86 Å.", "Places off the site weren't searched at a charge of +1, and so small an ion may lie lower at one. Only the nearest neighbours are listed, so longer bonds may be left out.", "The level (0/−1) lies so near the conduction-band bottom that the charge −1 may not be stable."]}, "run_times": {"this_property": ["Our DFT code, r²SCAN single point, 2 runs (8 atoms): 8 s (36 k-points) and 8 s (147 k-points) on 4 vCPUs (AMD EPYC).", "Our DFT code, r²SCAN single point with band energies, 5 runs (8 atoms): from 7 s (5×5×5 k-mesh, bands at 11 k-points) to 16 s (5×5×5 k-mesh, bands at 61 k-points) on 4 vCPUs, summing to 55 s.", "Our DFT code, HSE06 single point with band energies (8 atoms, 75 k-points, bands at 2 k-points): 79 s on 16 vCPUs (AMD EPYC).", "Our DFT code, HSE06 single point (8 atoms, 75 k-points): 25 s on 16 vCPUs (Intel Xeon 6975P-C).", "Our DFT code, r²SCAN DFPT Γ-point phonons, permittivity and Born charges with their ground state (8 atoms, 147 k-points, further k-points of its own for the field's response): 4.5 min on 4 vCPUs (Intel Xeon 6975P-C).", "pydefect, finite-size charge corrections, 39 runs: 2 to 3 s each on 4 vCPUs, summing to 99 s.", "Its runs, timed or not, include those on the perfect crystal, and the semilocal search for the defect's structures."]}}